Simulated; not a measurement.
{"material": "amorphous Si₈₄Ca₉B₇ oxide", "nominal_atomic_percent": {"B": 2.43, "Ca": 3.13, "O": 65.22, "Si": 29.22}, "how_its_cells_were_made": "The learned potential PET-MAD-S 1.6 cooled 6 melts of about 99 atoms (starting temperature 4300 to 4500 K) at 120 K/ps, with its pressure corrected to DFT's, to 45% of their starting temperature, and then to 300 K in a few ps. VASP, in r²SCAN+rVV10 without spin, then relaxed each glass's atoms and volume at 0 K. Springs kept the hot anions from pairing. So fast a quench leaves more disorder than a real glass has, and the composition may really crystallise or unmix.", "cell": "Number 1 of 6. One cell's values scatter about the glass's.", "atoms_in_the_cell": {"B": 2, "Ca": 3, "O": 64, "Si": 29}, "structure": {"method": "A learned potential's quench, last relaxed in r²SCAN+rVV10 by our DFT code.", "cubic_cell_side_angstrom": 11.274, "positions_angstrom": {"B": [[9.42, 2.06, 10.37], [10.44, 4.86, 7.62]], "Ca": [[8.44, 6.15, 3.14], [9.67, 8.83, 0.92], [7.41, 4.15, 6.22]], "O": [[7.45, 0.22, 4.75], [3.03, 2.85, 5.37], [3.61, 6.21, 0.1], [7.11, 10.14, 1.07], [2.75, 6.59, 7.48], [0.58, 2.36, 7.75], [5.18, 10.37, 5.56], [3.49, 9.94, 3.6], [2.99, 4.02, 7.72], [10.33, 7.08, 2.23], [9.48, 2.57, 0.38], [9.68, 1.48, 3.9], [9.45, 1.06, 7.52], [2.1, 3.87, 0.17], [7.34, 3.19, 8.2], [6.3, 9.38, 3.42], [9.7, 7.57, 5.49], [1.07, 7.48, 5.76], [1.86, 1.6, 9.88], [10.02, 2.81, 9.4], [2.49, 10.5, 5.92], [1.2, 5.84, 3.27], [6.3, 1.16, 0.08], [5.9, 5.82, 1.3], [6.9, 0.61, 8.12], [7.52, 1.18, 2.39], [10.6, 4.5, 2.0], [11.17, 10.39, 0.63], [11.17, 9.76, 5.84], [9.56, 5.57, 8.39], [7.47, 5.64, 10.29], [3.02, 1.41, 7.55], [3.06, 3.96, 3.08], [8.06, 4.53, 1.32], [0.48, 5.16, 7.44], [2.48, 10.77, 1.41], [8.76, 9.99, 8.69], [0.89, 2.61, 3.75], [9.93, 5.17, 10.9], [5.15, 8.24, 1.3], [10.64, 8.23, 7.83], [1.81, 5.56, 9.58], [3.67, 8.22, 5.6], [5.22, 2.6, 6.84], [5.06, 2.1, 9.3], [0.44, 0.9, 5.52], [7.58, 2.93, 4.46], [0.44, 0.09, 3.01], [9.2, 7.63, 9.96], [1.14, 1.6, 1.01], [3.16, 1.29, 3.29], [7.51, 9.04, 5.63], [8.09, 7.64, 7.62], [9.88, 3.76, 6.96], [7.51, 6.29, 5.3], [0.99, 11.12, 7.91], [5.06, 0.1, 2.07], [5.87, 3.69, 11.18], [3.8, 2.0, 0.32], [3.74, 6.48, 2.68], [8.79, 0.89, 10.07], [1.06, 6.2, 0.72], [3.0, 5.77, 5.06], [7.77, 7.82, 1.88]], "Si": [[4.56, 6.73, 1.32], [3.59, 2.75, 6.86], [8.11, 7.6, 5.98], [6.8, 4.91, 0.33], [6.52, 0.35, 1.44], [1.63, 1.28, 8.34], [9.01, 5.97, 9.85], [5.23, 2.24, 10.88], [6.56, 8.84, 1.92], [2.76, 5.5, 3.49], [6.62, 10.12, 4.83], [0.91, 0.0, 1.43], [10.25, 2.42, 7.84], [3.72, 9.78, 5.18], [9.18, 8.44, 8.51], [8.43, 0.31, 8.58], [2.01, 5.27, 8.03], [9.58, 4.11, 0.82], [11.0, 8.22, 6.22], [0.16, 5.96, 2.04], [3.54, 11.17, 2.56], [2.62, 7.06, 5.95], [0.97, 10.87, 6.29], [11.26, 1.27, 4.01], [2.18, 5.45, 11.12], [2.52, 2.64, 3.86], [8.03, 1.52, 3.91], [2.22, 2.27, 0.03], [6.19, 2.12, 8.12]]}}, "density": {"method": "The volume that VASP's r²SCAN+rVV10 gave after the learned potential's quench.", "known_error": "It was 4% from the measured density (root mean square) in 45 oxide glasses and dense films.", "g_per_cm3": 2.29}, "thermal_conductivity": {"method": "Calculated by the harmonic theory of Allen and Feldman, in r²SCAN+rVV10 without spin, by our plane-wave PAW DFT code. That relaxed the cell's atoms again at its volume, to 0.003 eV/Å, and found its force constants by perturbation theory, at 500 eV and Γ. They were interpolated to 4×4×4 wavevectors, with the long-ranged forces of the Born charges. A mode's diffusivity sums its couplings to the others by the heat flux, and we gave that sum's delta function a Gaussian's standard deviation of 1.5 meV, which is four spacings of the lower half of the modes. The modes have Bose–Einstein statistics, and the structure is frozen at every temperature. Anharmonicity, the long free paths of sound waves, any electrons' heat and a film's interfaces are left out.", "known_error": "It usually reads low, and it failed its check on films. For about 55 bulk oxide glasses at room temperature, it gave a median 0.8 of the measured value, and 0.65 to 1.1 for eight in ten. About a quarter of those were measured as diffusivities, which we multiplied by our own heat capacities. For 19 oxide and nitride films the median was 0.8 too, but that range was 0.5 to 1.6, and it predicted the changes between one laboratory's films no better than assuming none. In–Zn and In–Ga–Zn oxides read 0.45 to 0.75, and no oxide of Hf or Zr could be checked. Other temperatures are nearly unchecked, and the cold values can be much lower still, as Si₃N₄'s was at 100 K.", "at_300_k_w_per_m_k": 0.889, "along_x_y_and_z_at_300_k_w_per_m_k": [1.04, 0.909, 0.718], "by_temperature_w_per_m_k": {"100 K": 0.452, "150 K": 0.62, "200 K": 0.738, "250 K": 0.824, "300 K": 0.889, "400 K": 0.979, "500 K": 1.04, "600 K": 1.07}}, "dielectric_response": {"method": "Perturbation theory in r²SCAN+rVV10 by our DFT code, on a shifted 2×2×2 mesh, with the ions' part from the harmonic modes at Γ. One soft mode can dominate that part in a cell.", "known_error": "These weren't themselves checked against measurements. In 356 oxide cells both constants were a median 2% above those of a method in VASP, whose static constant erred by about 25% against measured oxides. That one was 1.6 to 1.8 times too high for five of nine films with much La or Zr, and only 0.4 to 0.6 of the four highest measured constants, those of Nb₂O₅, SrTa₂O₆, LaLuO₃ and a bismuth borate.", "electronic_dielectric_constant": 2.22, "static_dielectric_constant": 4.46, "mean_born_charges_e": {"B": 2.16, "Ca": 2.3, "O": -1.63, "Si": 3.21}}, "run_times": ["r²SCAN+rVV10 relaxation, perturbation theory with a field and Allen–Feldman sums in our DFT code (98 atoms): 381 s on 16 vCPUs (AMD EPYC)."]}